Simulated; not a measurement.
{"formula": "K4V(CN)6", "space_group": "P2_1/c", "property": "orbital make-up of the electronic states", "method": {"name": "r²SCAN, with Löwdin's projections of the states", "program": "our DFT code", "known_error": "In our tests on 61 crystals, our DFT code and VASP agreed within 0.05 eV on a centre and 1 point on a share nine times in ten, but another choice of orbitals often changes a share by 10 to 60% of itself, and typically moves a centre by 0.1 eV, or by 0.3 for an early metal's d and 0.7 for a metal's p."}, "notes": ["Our DFT code projects the states on free atoms' orbitals, made orthogonal by Löwdin's method, and our own script averages over energy, so counts and shares are approximate.", "A shell's centre is the mean energy of the middle 80% of its filled states, over all its element's atoms, and its marks are the means around their 10% and 90% points. Its count includes its share of the bonds, so a formally empty shell has one too.", "What a shell has below the lowest energy that is counted, as in the 2s bands of N, O and F, is left out, so its count can be short.", "Energies are from the valence-band top, and states are counted down to −12 eV, or −17 for K 3p. A shell may have gaps between its marks, so its centre is a mean and needn't be a level. Weight in a distant band can pull a mark far out, and the centre too.", "The shares of the highest filled and the lowest empty state are means over any states that are degenerate with them. Those within 0.3 eV can differ, since a flatter band nearby can outweigh that state.", "The rest of the states lies in shells that aren't named, such as most elements' outer s, or in no orbital, as between the atoms. Most metals' empty p shells aren't projected on, so their neighbours' counts and shares take in part of that weight.", "The remaining notes are on the crystal's structure and ground state.", "r²SCAN can choose the wrong magnetic order, or give one to a crystal that really has none."], "caution": "The crystal's structure or ground state is in some doubt; see the notes after the results.", "structure": {"cell": {"a": 7.475, "b": 21.444, "c": 8.517, "beta": 106.53}, "sites": [["K", "4e", 0.196, 0.2488, 0.1749], ["K", "4e", 0.2243, 0.0487, 0.9325], ["K", "4e", 0.2303, 0.046, 0.4315], ["K", "4e", 0.3022, 0.6387, 0.2018], ["V", "4e", 0.321, 0.6252, 0.7044], ["C", "4e", 0.1323, 0.5942, 0.8329], ["C", "4e", 0.1351, 0.5922, 0.4831], ["C", "4e", 0.171, 0.7108, 0.6663], ["C", "4e", 0.4522, 0.5358, 0.7358], ["C", "4e", 0.4908, 0.1567, 0.9247], ["C", "4e", 0.4932, 0.1562, 0.5706], ["N", "4e", 0.0265, 0.5767, 0.9015], ["N", "4e", 0.032, 0.5721, 0.3635], ["N", "4e", 0.0779, 0.7444, 0.1433], ["N", "4e", 0.3854, 0.1708, 0.9972], ["N", "4e", 0.3913, 0.1699, 0.4435], ["N", "4e", 0.4785, 0.5138, 0.2488]], "relaxed_in": "r²SCAN", "starting_structure": "a calculated one from the Materials Cloud three-dimensional crystals database, as copied in the data set Massive Atomic Diversity"}, "values": {"filled_shells": {"K 3p": {"electrons_per_atom": 6.0, "centre_eV": -13.45, "lower_mark_eV": -13.7, "upper_mark_eV": -13.2}, "V 3d": {"electrons_per_atom": 3.7, "centre_eV": -1.35, "lower_mark_eV": -5.3, "upper_mark_eV": 0.0}, "C 2p": {"electrons_per_atom": 2.5, "centre_eV": -4.21, "lower_mark_eV": -6.2, "upper_mark_eV": -3.2}, "N 2p": {"electrons_per_atom": 3.7, "centre_eV": -4.23, "lower_mark_eV": -6.2, "upper_mark_eV": -3.1}}, "shares_within_0.3_eV_of_the_valence_band_top_percent": {"V 3d": 77, "N 2p": 19, "C 2p": 3, "the rest": 1}, "shares_within_0.3_eV_of_the_conduction_band_bottom_percent": {"V 3d": 42, "N 2p": 32, "C 2p": 20, "the rest": 6}, "shares_of_the_highest_filled_state_percent": {"V 3d": 78, "N 2p": 19, "C 2p": 2, "the rest": 1}, "shares_of_the_lowest_empty_state_percent": {"V 3d": 37, "N 2p": 32, "C 2p": 22, "the rest": 8}, "other_spins_edge_below_the_valence_band_top_eV": 0.01, "other_spins_edge_above_the_conduction_band_bottom_eV": 0.08, "top_and_bottom_have_opposite_spins": true}, "ground_state": {"method": "r²SCAN", "program": "our DFT code", "energy_above_hull_meV_per_atom": 122, "magnetic_order": "ferrimagnetic", "kind_of_order_is_decided_in_this_method": false}, "notes_on_the_results": {"notes": ["The highest energy at which K 3p holds most of the states is −13.11 eV, and the next band begins 5.00 eV above that.", "The remaining notes are on the crystal's structure and ground state.", "The magnetic order is undecided, since the lowest states are too close to rank with confidence.", "The gap depends on the order: in r²SCAN and on the same k-points, another state, with opposed spins and no net moment, has a gap that is 0.18 eV wider.", "Without a U, the gap in r²SCAN of a compound with moments on an open d shell can be several times too narrow."]}, "run_times": {"this_property": ["Our DFT code, r²SCAN single point with density of states (68 atoms, 36 k-points, 168-point k-mesh for the density of states, spin-polarised): 52 min on 16 vCPUs (Intel Xeon)."]}}